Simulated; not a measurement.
{"formula": "Ba2LaPt4Sn3", "space_group": "P-4m2", "property": "electric field gradients and quadrupole couplings", "method": {"name": "r²SCAN", "program": "dft", "known_error": "These runs use's own PAW data, which differ from the ground state's."}, "notes": ["The gradients are for atoms at rest. Vzz is the tensor's principal value of largest size. A coupling is the size of eQVzz/h, for the isotope's tabulated quadrupole moment Q (Stone, IAEA, INDC(NDS)-0833, 2021). A site's number counts its element's sites in the structure's order.", "Spin–orbit coupling is left out, which can move the gradients at and beside Pt and Sn. In our tests it moved some heavy elements' by next to nothing, and Bi's in Bi₂Se₃ by over half."], "caution": "Some of these results are doubtful; see the notes after them.", "values": {"sites": {"Ba": {"Vzz_1e21_V_per_m2": -5.16, "asymmetry": 0.93, "isotope": "137Ba", "quadrupole_coupling_size_MHz": 29.5, "highest_NQR_line_MHz": 16.7}, "La": {"Vzz_1e21_V_per_m2": 21.1, "asymmetry": 0.0, "isotope": "139La", "quadrupole_coupling_size_MHz": 105, "highest_NQR_line_MHz": 22.5}, "Pt1": {"Vzz_1e21_V_per_m2": 14.8, "asymmetry": 0.0, "Vzz_axis": "along c"}, "Pt2": {"Vzz_1e21_V_per_m2": 0.74, "asymmetry": 0.0, "Vzz_axis": "along c"}, "Pt3": {"Vzz_1e21_V_per_m2": 50.9, "asymmetry": 0.21, "Vzz_axis": "at right angles to c"}, "Sn1": {"Vzz_1e21_V_per_m2": 7.02, "asymmetry": 0.0}, "Sn2": {"Vzz_1e21_V_per_m2": -4.56, "asymmetry": 0.8}}}, "structure": {"cell": {"a": 4.819, "c": 11.045}, "sites": [["Ba", "2g", 0, 0.5, 0.2711], ["La", "1a", 0, 0, 0], ["Pt", "1c", 0.5, 0.5, 0.5], ["Pt", "1d", 0, 0, 0.5], ["Pt", "2g", 0, 0.5, 0.8574], ["Sn", "1b", 0.5, 0.5, 0], ["Sn", "2g", 0, 0.5, 0.6141]], "relaxed_in": "r²SCAN", "starting_structure": "a calculated one from the Alexandria database"}, "ground_state": {"method": "r²SCAN", "program": "dft", "energy_above_hull_meV_per_atom": 77, "magnetic_order": "none"}, "notes_on_the_results": {"notes": ["At Pt2, a coarser mesh of k-points changes the gradient by 13%.", "By Löwdin's projections in the DFT code, Pt1's d orbitals hold 9.13 electrons, and dxy + dx²−y² − (dxz + dyz)/2 − dz² is −0.06, with z along the axis of Vzz; Pt2's d orbitals hold 9.13 electrons, and dxy + dx²−y² − (dxz + dyz)/2 − dz² is −0.02, with z along the axis of Vzz; Pt3's d orbitals hold 9.06 electrons, and dxy + dx²−y² − (dxz + dyz)/2 − dz² is +0.02, with z along the axis of Vzz. These counts move charge from anions to cations, so they compare only between sites with like neighbours, and to about 0.03 electron. A positive imbalance makes Vzz more positive, but uneven p orbitals, which aren't counted, often outweigh it.", "The gradient at Pt1, Pt2 and Pt3 is what is left of large parts that cancel.", "At Ba, La, Sn1 and Sn2, a coarser mesh of k-points may change the gradient by up to a quarter, or by 0.04 × 10²¹ V/m² where it is small.", "We haven't compared a gradient at Pt1, Pt2 and Pt3 with measurement, so the known error doesn't cover it.", "Where the asymmetry is near 1, Vzz's sign and axis say little."]}, "run_times": {"this_property": ["r²SCAN single point with electric field gradients (10 atoms, 1,568 k-points): 86 s on 4 vCPUs (Intel Xeon).", "r²SCAN single point with electric field gradients on a coarser k-mesh as a check (10 atoms, 726 k-points): 1.8 min on 4 vCPUs (Intel Xeon).", "r²SCAN single point (10 atoms, 384 k-points): 94 s on 4 vCPUs (Intel Xeon).", "Together these used 19 vCPU-minutes."]}}